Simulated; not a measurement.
{"formula": "AgAu4Zn2Si", "space_group": "R-3m", "property": "plasma frequency and Fermi velocity", "method": {"name": "r²SCAN", "program": "The DFT code and BoltzTraP2 26.3.1", "known_error": "In our tests on 28 metals, its plasma frequencies missed the measured ones by 13% in the median and were mostly too high, most of all in the magnets Fe and FeSn, at 1.7 and 2.6 times the measured."}, "notes": ["BoltzTraP2 interpolated the bands from 438 irreducible k-points. The sums over the Fermi surface are at 300 K, without spin–orbit coupling. The plasma frequency is Drude's, unscreened. All electrons are taken to have one mean free path λ, which isn't calculated. Correlations that make electrons heavier are left out."], "values": {"plasma_frequency_eV": 7.16, "rms_fermi_velocity_1e5_m_per_s": 11.2, "resistivity_times_mean_free_path_1e-16_ohm_m2": 11.1, "lowest_plasma_frequency_eV": 6.69, "highest_plasma_frequency_eV": 7.39, "resistivity_times_mean_free_path_along_best_axis_1e-16_ohm_m2": 10.5, "resistivity_times_mean_free_path_along_worst_axis_1e-16_ohm_m2": 12.5}, "structure": {"cell": {"a": 4.378, "c": 24.421}, "sites": [["Ag", "3a", 0, 0, 0], ["Au", "6c", 0, 0, 0.1324], ["Au", "6c", 0, 0, 0.3986], ["Zn", "6c", 0, 0, 0.2861], ["Si", "3b", 0, 0, 0.5]], "relaxed_in": "r²SCAN", "starting_structure": "a calculated one from the Alexandria database"}, "ground_state": {"method": "r²SCAN", "program": "dft", "energy_above_hull_meV_per_atom": 103, "magnetic_order": "none"}, "notes_on_the_results": {"notes": ["The plasma frequency is 7.39 eV in the ab plane and 6.69 along c, with a root mean square of 7.16. On their own k-mesh, these sums have 0.26 states per eV and atom at the Fermi level.", "The resistivity times λ is 10.5 × 10⁻¹⁶ Ω m² in the ab plane and 12.5 along c, with a harmonic mean of 11.1."]}, "run_times": {"this_property": ["r²SCAN single point with band energies (8 atoms, 392 k-points, bands at 66 k-points): 28 s on 4 vCPUs (Intel Xeon).", "r²SCAN single point with band energies, 4 runs (8 atoms, 392 k-points): from 12 s (bands at 320 k-points) to 26 s (bands at 169 k-points) on 16 vCPUs, summing to 87 s.", "BoltzTraP2, band interpolation and Boltzmann transport, 3 runs (8 atoms, 6 bands): from 12 s (66 irreducible k-points) to 17 s (438 irreducible k-points) on 4 vCPUs (AMD EPYC), summing to 45 s.", "Together these used 28 vCPU-minutes."]}}